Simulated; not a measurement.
{"formula": "PmAg2PuO6", "space_group": "R-3", "property": "relaxed structure and formation energy", "method": {"name": "r²SCAN", "program": "our DFT code", "known_error": "On compounds of Pa to Cm in our tests, with or without rVV10, it missed over 50 measured formation enthalpies by 0.07 to 0.08 eV per atom and 147 volumes by 2.2% on average."}, "notes": ["A learned potential took the relaxation's first steps, and DFT finished it. No distortion of lower symmetry was looked for, except any that an order of spins or orbitals brings, so the crystal may be unstable against one.", "The hull is built from a list of measured and predicted phases of these elements, in the same method. Most of those were relaxed by a learned potential and then loosely by DFT, which in a few left the potential's cell as it was.", "The density takes Pm's mass number as 145.", "The density takes Pu's mass number as 244.", "Our list of phases has no other structure of this formula, so none was compared.", "Pm is calculated as trivalent, with its 4f electrons held in the core, so their moment and levels are left out. Its PAW file is pslibrary's, regenerated with an added f projector that was set by agreement with VASP.", "Holding 4f in the core leaves false steps in formation energy from one lanthanide to the next. In our tests against measurement, and relative to La₂O₃, the sesquioxides in plain r²SCAN are bound too weakly by 0.4 eV for each Pr, 0.25 for Nd and 0.1 for Sm, and too strongly by up to 0.1 for Tb to Er and 0.2 for Tm. Gd's and Lu's, with 4f in the valence, are 0.15 and 0.2 too weak on that scale. The steps are smaller in alloys. The energy above the hull mostly cancels these steps. A frozen 4f shell overstates the lanthanides' contraction. In our r²SCAN tests against measured cells, insulators' volumes were typically 2% too large with Pr or Nd and 1 to 2% too small with Dy to Tm, against 0.5% too large with Y, La or Lu.", "A partly filled 5f shell has several states in r²SCAN, and a calculation can end in one that is up to 0.1 eV per atom above the lowest, with another gap and another ranking of the magnetic orders.", "The moments on plutonium are the spins alone, without the orbital moment, which opposes the spin and is usually as large or larger. The real moments on plutonium, and their order, may be quite different, or they may vanish.", "Its gap is called direct or indirect in the zone of the magnetic cell, which is twice as large as the crystal's primitive cell and folds its bands. r²SCAN puts the filled 5f levels of plutonium too high and the empty ones too low, so the real gap may be much wider than r²SCAN's, as it was by 1.5 to 2 eV in our tests of three dioxides.", "The runs with spin–orbit coupling and without it were VASP's, in r²SCAN, since our DFT code can't add it with our PAW files that hold 4f electrons in the core.", "r²SCAN can choose the wrong magnetic order, or give one to a crystal that really has none."], "values": {"formation_energy_eV_per_atom": -2.041, "energy_above_hull_meV_per_atom": 101, "band_gap_eV": 1.42, "gap_is_direct": true, "least_direct_gap_eV": 1.42, "density_g_per_cm3": 8.07, "volume_Å3_per_atom": 14.42, "magnetic_order_without_4f_moments": "antiferromagnetic", "kind_of_order_is_decided_in_this_method": true, "net_moment_without_4f_moments_μB_per_formula_unit": 0.0, "dimensions_of_bonding": 3, "is_polar": false, "nearest_neighbours_Å": {"Pu–O": 2.01, "Ag–O": 2.28, "Pm–O": 2.34}, "neighbours": {"Ag": "6 O (3 at 2.28 and 3 at 2.93 Å) [3 more O at 3.17 Å]", "Pm": "6 O at 2.34 Å [PmO₆ octahedron]", "Pu": "6 O at 2.01 Å [PuO₆ octahedron]", "O": "1 Pu at 2.01 Å, 2 Ag at 2.28 and 2.93 Å and 1 Pm at 2.34 Å"}, "shortest_distances_of_other_pairs_Å": {"Ag–Pm": 3.54, "Ag–Pu": 3.59}, "lowest_mixture_of_other_formulas": [{"formula": "PmPuO4", "space_group": "R-3m", "share_of_atoms": 0.6, "formation_energy_eV_per_atom": -3.467, "structure_is_from": "Alexandria"}, {"formula": "AgO", "space_group": "P2_1/c", "share_of_atoms": 0.4, "formation_energy_eV_per_atom": -0.156, "structure_is_from": "the Materials Project"}], "energy_above_that_mixture_meV_per_atom": 101}, "structure": {"cell": {"a": 5.814, "c": 14.773}, "sites": [["Ag", "6c", 0, 0, 0.2571], ["Pm", "3a", 0, 0, 0], ["Pu", "3b", 0, 0, 0.5], ["O", "18f", 0.0328, 0.4068, 0.2456]], "relaxed_in": "r²SCAN", "before_relaxation": {"source": "a calculated one from the Alexandria database", "space_group": "R-3", "cell": {"a": 5.845, "c": 15.049}, "sites": [["Ag", "6c", 0, 0, 0.2552], ["Pm", "3a", 0, 0, 0], ["Pu", "3b", 0, 0, 0.5], ["O", "18f", 0.0305, 0.4079, 0.2452]]}}, "notes_on_the_results": {"notes": ["Through its 6 O, Ag shares a face with 1 Pu, edges with 3 Ag and 3 Pm, and corners with 3 Pu. Through its 6 O, Pm shares edges with 6 Ag, and corners with 6 Pu. Through its 6 O, Pu shares faces with 2 Ag, and corners with 6 Ag and 6 Pm.", "The formation energy is relative to fcc Ag, double hcp Pm, distorted δ-Pu (not its usual form, antiferromagnetic in r²SCAN, unlike the real metal) and O₂ molecules.", "Promethium and plutonium have no stable isotopes, so this crystal is radioactive.", "Its bands and formation energy have no values with spin–orbit coupling, since the run with it ended with other moments than the run without, which may or may not be the coupling's doing. In r²SCAN their gaps are none with it and 1.43 eV without it, on their own k-mesh."]}, "run_times": {"relaxation_and_ground_state": ["The learned potential PET-OMat, first guess at the structure, which DFT may not use (10 atoms): 6 s on 4 vCPUs (Intel Xeon).", "Our DFT code, r²SCAN single point, 5 runs: from 8 s (10 atoms, 50 k-points, light settings) to 25 s (10 atoms, 4×4×4 k-mesh, spin-polarised, light settings) on 4 vCPUs (Intel Xeon), summing to 98 s.", "Our DFT code, r²SCAN single point, 9 runs (spin-polarised): from 9 s (20 atoms, 25 k-points, light settings) to 6.4 min (20 atoms, 200 k-points) on 16 vCPUs (Intel Xeon), summing to 9.1 min.", "Our DFT code, r²SCAN relaxation (10 atoms, 4×4×4 k-mesh, spin-polarised, 6 steps): 34 s on 16 vCPUs (Intel Xeon).", "Our DFT code, r²SCAN single point with band energies, 2 runs (20 atoms, 200 k-points, spin-polarised): 93 s (bands at 53 k-points) and 3.6 min (bands at 146 k-points) on 16 vCPUs (Intel Xeon)."]}}